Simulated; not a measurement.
{"formula": "NiZr2S4", "space_group": "Cm", "property": "quasiparticle band gap", "method": {"name": "G₀W₀ from HSE06 with the DFT code's correction for the incomplete basis, without phonons or spin–orbit coupling, but for the values that name the coupling", "program": "The DFT code, with the basis correction from", "known_error": "In our tests on 5 compounds of Fe, Co or Ni, G₀W₀ from HSE06 with the basis correction and the self-energy's diagonal alone missed 4 measured band gaps by 0.8 eV on average (by 83% in the median) and by 1.8 at worst, and was always too wide. It lay 0.32 eV above one measured optical gap (119%), which an exciton can lower. Spin–orbit coupling was left out of those tests."}, "notes": ["If the gap lies between d levels of Ni, it is among the least sure in GW, and can change by over 0.5 eV with the functional that GW starts from.", "For the gap with spin–orbit coupling, each band edge is moved as the coupling moves it in r²SCAN.", "Coordinates of k are in the reciprocal axes of the conventional cell."], "caution": "Some of these results are doubtful; see the notes after them.", "structure": {"cell": {"a": 13.239, "b": 3.687, "c": 6.316, "beta": 118.49}, "sites": [["Ni", "2a", 0, 0, 0], ["Zr", "2a", 0.1767, 0, 0.8499], ["Zr", "2a", 0.6725, 0, 0.3342], ["S", "2a", 0.0494, 0, 0.3883], ["S", "2a", 0.3019, 0, 0.3035], ["S", "2a", 0.5443, 0, 0.8753], ["S", "2a", 0.8029, 0, 0.807]], "relaxed_in": "r²SCAN", "starting_structure": "a calculated one from the Materials Project"}, "values": {"band_gap_eV": 0.62, "gap_type": "direct, or nearly so", "valence_top_at": "Γ", "conduction_bottom_at": "Γ", "least_direct_gap_eV": 0.62, "numerical_error_eV": 0.25, "quasiparticle_weight_at_valence_top": 0.72, "quasiparticle_weight_at_conduction_bottom": 0.75, "gap_between_the_same_states_in_HSE06_eV": 0.75, "gap_between_the_same_states_with_bare_exchange_eV": 6.9, "band_gap_with_spin_orbit_eV": 0.62, "least_direct_gap_with_spin_orbit_eV": 0.62}, "ground_state": {"method": "r²SCAN", "program": "dft", "energy_above_hull_meV_per_atom": 0, "band_gap_eV": 0.18, "magnetic_order": "none"}, "notes_on_the_results": {"notes": ["Other k-points, in another valley or along a flat band, lie so near an edge in energy that whether the gap is direct is too close to tell. Taken at face value, the conduction band is 0.03 eV higher at the zone-boundary point k = (0.5, 0.5, −0.5) than at Γ.", "On 96 k-points, with the screening and the empty bands cut off at 100 eV, G₀W₀'s gap is an unconverged 0.34 eV between the final edge states. Extrapolating the mesh, from 45 and 96 points, changes that by −0.02 eV. The DFT code's own correction for the incomplete basis, taken from two further runs on that finer mesh, one without it and one with it and with the program's own choice of bands and screening cutoff, changes it by +0.30 eV. The numerical error is about ±0.25 eV, mostly from the basis. The basis's share of that error isn't measured for this crystal, but is taken as 40% of the correction, and at least 0.25 eV.", "The compact d levels of Ni converge very slowly with the basis in GW, so where they form a band edge, the gap rests on the DFT code's correction for that basis, and may be off by a few tenths of an eV.", "Spin–orbit coupling changes r²SCAN's gap by under 0.02 eV.", "With the coupling, r²SCAN's least direct gap is 0.19 eV. Its bands are taken not to be inverted, since the states on the gap's two sides don't exchange their weights on the elements.", "As is usual, this G₀W₀ takes only the self-energy's diagonal, and linearises the quasiparticle equation. The weights Z are from the runs without the basis correction.", "The DFT code gives the quasiparticle levels and their correction for the basis, and our own scripts extrapolate them in k-points and interpolate them onto a denser mesh of k-points."]}, "run_times": {"this_property": ["G₀W₀@HSE06 quasiparticle energies with their ground state, 2 runs (7 atoms, 341 bands, 100 eV screening cutoff): 37 s (45 k-points) and 68 s (96 k-points) on 16 vCPUs (AMD EPYC).", "r²SCAN single point with band energies, 3 runs (7 atoms): from 7 s (120 k-points, bands at 9 k-points) to 16 s (200 k-points, bands at 1 k-point) on 4 vCPUs, summing to 36 s.", "G₀W₀@HSE06 quasiparticle energies without the basis correction, with their ground state (7 atoms, 96 k-points, 341 bands, 100 eV screening cutoff): 56 s on 16 vCPUs (Intel Xeon).", "G₀W₀@HSE06 quasiparticle energies with the basis correction, with their ground state (7 atoms, 96 k-points, 217 bands, 100 eV screening cutoff): 55 s on 16 vCPUs (Intel Xeon).", "r²SCAN+SOC single point with band energies, 2 runs (7 atoms, 120 k-points): 11 s (bands at 9 k-points) and 13 s (with a search for the band edges over many further k-points) on 16 vCPUs (AMD EPYC).", "Together these used 66 vCPU-minutes."]}}